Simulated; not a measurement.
{"formula": "BiI3", "space_group": "P-31m", "property": "point defect", "of": {"defect": "Se on I's site"}, "method": {"name": "r²SCAN+rVV10 supercell at one k-point, searched from several starting structures in PBEsol, corrected for its size, and set against HSE06's band edges", "program": "VASP 6.6.1, with our DFT code for the band edges and the permittivity, and pydefect 0.10.1 for the correction", "known_error": "Twenty-four acceptors' levels were 0.26 eV from measured ones on average, and mostly too deep, and localised holes were up to 0.8 eV too deep; formation energies were 0.5 eV off for Schottky and Frenkel pairs, nearly all in halides, and a like calculation of neutral oxygen vacancies was 0.8 eV off."}, "notes": ["Charges from +3 to −1 were calculated, in a supercell of 48 atoms whose images lie 13.0 Å apart. There, at one mean-value k-point, away from Γ, VASP relaxed 15 defect structures with PBEsol, and then, with r²SCAN+rVV10, the best at each charge that the defect held. A relaxation stops, often at its first step in the second functional, once it is predicted to gain under 4 meV more in the first or 8 meV in the second, and that gain is counted. One that runs out of steps may have up to 50 meV left. The size correction (after Kumagai and Oba) uses a static permittivity of 6.0 to 17.3 by axis.", "The remaining notes are on the crystal's structure and ground state.", "Without spin–orbit coupling, the gap in r²SCAN+rVV10 of a compound of Pb, Bi or Po can be far wider than the real one, as it is in PbTe and Bi₂Te₃.", "With spin–orbit coupling a gap in r²SCAN+rVV10 is usually too narrow, so it needn't be nearer the real one than the gap without."], "caution": "Some of these results are doubtful; see the notes after them.", "structure": {"cell": {"a": 7.532, "c": 7.001}, "sites": [["Bi", "2c", "1/3", "2/3", 0], ["I", "6k", 0.3336, 0, 0.2572]], "relaxed_in": "r²SCAN+rVV10", "starting_structure": "a calculated one from the Materials Project"}, "values": {"host_band_gap_eV": 2.88, "stable_charges": [1, 0, -1], "transition_levels": [{"charges": "+1/0", "above_valence_band_eV": null, "below_conduction_band_eV": null}, {"charges": "0/-1", "above_valence_band_eV": 1.11, "below_conduction_band_eV": 1.77, "kind": "hole localised at the defect"}], "formation_energy_with_fermi_level_at_valence_band_top_eV": {"+1": 0.63, "0": 1.15, "-1": 2.26}, "formation_energy_with_fermi_level_in_mid_gap_eV": 0.82, "growth_for_these_energies": {"chemical_potentials_from_elements_at_0_K_eV": {"Se": -0.8, "I": -0.68}, "in_equilibrium_with": ["elemental Bi", "solid BiSeI from the Materials Project"]}, "unpaired_electrons": {"+1": 0, "0": 1, "-1": 0}, "capture_of_a_carrier": {"charge_before": 0, "captures": "electron", "zero_phonon_line_eV": 1.77, "relaxation_energy_eV": 0.53, "mean_phonon_energy_meV": 15, "huang_rhys_factor": 34.8, "classical_barrier_to_nonradiative_capture_eV": 0.72, "emission_peak_if_radiative_eV": 1.24, "emission_width_at_300_K_eV": 0.4}}, "ground_state": {"method": "r²SCAN+rVV10", "program": "our DFT code", "energy_above_hull_meV_per_atom": 0, "magnetic_order": "none"}, "notes_on_the_results": {"notes": ["Aligned by the mean electrostatic potential, HSE06's valence-band top lies 0.23 eV below r²SCAN+rVV10's, and its conduction-band bottom 0.10 eV above r²SCAN+rVV10's, whose gap is 2.55 eV with the supercell's settings. These values leave out spin–orbit coupling, which narrows the ground state's gap by 1.29 eV. Unless it is said below, a deep level stays put while those edges move, so its depth changes by that edge's shift.", "The level (+1/0) isn't settled, since if the localised hole comes out too deep, it comes out too near the valence band. The crossing (+1/−1) doesn't depend on that, and lies 0.82 eV above the valence-band top. At the level (0/−1) the hole is localised on a single Se (one with 2 Bi neighbours). Its energy is taken from the orbital that it empties, in the distorted cell with that orbital filled, since r²SCAN would spread it out, and moves with the valence-band top from r²SCAN to HSE06.", "At a charge of −1, it has 2 Bi at 2.71 Å, where I had 2 Bi at 3.09 Å. At a charge of +1, it has 1 I at 2.53 Å and 2 Bi at 3.09 Å, where I had 2 Bi at 3.09 Å, and lies 0.5 Å off the site, and one I atom has moved 1.2 Å towards the defect's site. At a charge of 0 the defect has the localised hole. 80% of its orbital is on one Se. The Se's 2 bonds to Bi, of 2.71 Å, lengthen by 0.17 Å.", "By these energies the crystal can't form from I₂ at 1000 K and 1 bar (−1.06 eV for I), so the growth that needs the least of that gas is taken, whether or not it is the best.", "At a charge of 0 the defect can capture an electron from the conduction-band bottom, which frees 1.77 eV. The atoms then move, by 5.1 amu^½ Å in mass-weighted distance, and give 0.53 eV to phonons, so the emission peaks at 1.24 eV. Of that relaxation, 0.15 eV is the correction for the cell's size, mostly for the ions' polarisation beyond it. The motion and its forces are only those within the cell. By the forces that set off that motion, the phonons' mean energy is 15 meV, and so the Huang–Rhys factor is 35. That makes the band 0.21 eV wide at half its height in the cold, and 0.40 eV at 300 K. The two states' parabolas cross 0.72 eV up, which is the classical barrier to capture without light. Any error in HSE06's gap passes into these energies. Stiff modes rule the phonons' mean energy, so the Huang–Rhys factor is a lower bound. The electron is taken from its band's edge, though by this method it first traps itself in this crystal, by 0.20 eV, which would lower the zero-phonon line by as much. In our tests in GaN, this method's emission peaks were 0.15 to 0.9 eV too low.", "By this method a hole also traps itself in the perfect crystal, by 0.34 eV, so no more than the rest of its depth binds it to the defect.", "These numbers aren't settled, and are only for information. Counted from the valence-band top, the runs put the level (+1/0) at 0.52 eV.", "With the Fermi level less than 0.62 eV below the conduction-band bottom its energy is below zero, so it would form until it had pushed the Fermi level back.", "The charge 0 is stable by only 0.29 eV, which is within this method's error, so it may not be stable at all. Only the nearest neighbours are listed, so longer bonds may be left out. In such a compound of Bi, HSE06's gap may be too wide as well as too narrow, and the levels' depths err with it. The edges' error also passes into the formation energies of charged states, and of those with a shallow or localised carrier."]}, "run_times": {"this_property": ["Our DFT code, r²SCAN single point, 2 runs (8 atoms): 8 s (36 k-points) and 12 s (150 k-points) on 4 vCPUs (AMD EPYC).", "Our DFT code, r²SCAN single point with band energies, 3 runs (8 atoms, 36 k-points): from 8 s (bands at 3 k-points) to 15 s (bands at 38 k-points) on 4 vCPUs (AMD EPYC), summing to 34 s.", "Our DFT code, HSE06 single point (8 atoms, 36 k-points): 43 s on 16 vCPUs (AMD EPYC).", "Our DFT code, r²SCAN single point with band energies (8 atoms, 4×4×4 k-mesh, bands at 4 k-points): 11 s on 4 vCPUs (AMD EPYC).", "Our DFT code, r²SCAN DFPT Γ-point phonons, permittivity and Born charges with their ground state (8 atoms, 4×4×4 k-mesh, further k-points of its own for the field's response): 37 s on 16 vCPUs (AMD EPYC).", "pydefect, finite-size charge corrections, 21 runs: 2 to 3 s each on 4 vCPUs, summing to 55 s.", "Its runs, timed or not, include those on the perfect crystal, and any on an element, but not those behind its hull of competing phases."]}}